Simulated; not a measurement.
{"formula": "AuSb2", "space_group": "Cmcm", "property": "electric field gradients and quadrupole couplings", "method": {"name": "r²SCAN+rVV10", "program": "dft", "known_error": "These runs use's own PAW data, which differ from the ground state's."}, "notes": ["The gradients are for atoms at rest. Vzz is the tensor's principal value of largest size. A coupling is the size of eQVzz/h, for the isotope's tabulated quadrupole moment Q (Stone, IAEA, INDC(NDS)-0833, 2021). A site's number counts its element's sites in the structure's order.", "Spin–orbit coupling is left out, which can move the gradients at and beside Au and Sb. In our tests it moved some heavy elements' by next to nothing, and Bi's in Bi₂Se₃ by over half."], "caution": "Some of these results are doubtful; see the notes after them.", "values": {"sites": {"Au": {"Vzz_1e21_V_per_m2": 12.6, "asymmetry": 0.38, "Vzz_axis": "along c (towards a neighbouring Sb)", "isotope": "197Au", "quadrupole_coupling_size_MHz": 167, "highest_NQR_line_MHz": 85.5}, "Sb1": {"Vzz_1e21_V_per_m2": 5.59, "asymmetry": 0.42, "isotope": "121Sb", "quadrupole_coupling_size_MHz": 73.3, "highest_NQR_line_MHz": 21.3}, "Sb2": {"Vzz_1e21_V_per_m2": -7.15, "asymmetry": 0.69, "isotope": "121Sb", "quadrupole_coupling_size_MHz": 93.9, "highest_NQR_line_MHz": 26.1}}}, "structure": {"cell": {"a": 4.106, "b": 12.387, "c": 5.813}, "sites": [["Au", "4c", 0, 0.1686, 0.25], ["Sb", "4c", 0, 0.5219, 0.25], ["Sb", "4c", 0, 0.8189, 0.25]], "relaxed_in": "r²SCAN+rVV10", "starting_structure": "a calculated one from the Alexandria database"}, "ground_state": {"method": "r²SCAN+rVV10", "program": "dft", "energy_above_hull_meV_per_atom": 42, "magnetic_order": "none"}, "notes_on_the_results": {"notes": ["By Löwdin's projections in the DFT code, Au's d orbitals hold 9.57 electrons, and dxy + dx²−y² − (dxz + dyz)/2 − dz² is −0.05, with z along the axis of Vzz. These counts move charge from anions to cations, so they compare only between sites with like neighbours, and to about 0.03 electron. A positive imbalance makes Vzz more positive, but uneven p orbitals, which aren't counted, often outweigh it.", "The gradient at Au is less sure than the known error says. Those of linear gold(I) were 11 to 38% too small, and those of square-planar gold(III) up to 1.9 mm/s off, most of all where the measured one is near zero.", "At Sb1 and Sb2, a coarser mesh of k-points may change the gradient by up to a quarter, or by 0.04 × 10²¹ V/m² where it is small.", "The remaining notes are on the crystal's structure and ground state.", "The crystal lies 42 meV per atom above another structure of this formula, a measured one (COD 9016730) in space group Pa-3."]}, "run_times": {"this_property": ["r²SCAN+rVV10 single point with electric field gradients (6 atoms, 2,700 k-points): 50 s on 4 vCPUs (Intel Xeon).", "r²SCAN+rVV10 single point with electric field gradients on a coarser k-mesh as a check (6 atoms, 1,280 k-points): 62 s on 4 vCPUs (Intel Xeon).", "r²SCAN+rVV10 single point (6 atoms, 576 k-points): 63 s on 4 vCPUs (Intel Xeon).", "Together these used 12 vCPU-minutes."]}}